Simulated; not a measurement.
{"formula": "Y8Bi3AsTe4", "space_group": "R-3m", "property": "electric field gradients and quadrupole couplings", "method": {"name": "r²SCAN+rVV10", "program": "dft", "known_error": "In our tests on 74 crystals, 83 quadrupole couplings of various elements lay typically 10% from the measured ones, and within 25% four times in five, though small ones can be far off."}, "notes": ["The gradients are for atoms at rest. Vzz is the tensor's principal value of largest size. A coupling is the size of eQVzz/h, for the isotope's tabulated quadrupole moment Q (Stone, IAEA, INDC(NDS)-0833, 2021, and for Bi arXiv:2503.19488). A site's number counts its element's sites in the structure's order. The gradients are calculated with harder PAW data than usual, which can change the gradients at elements other than Bi by about a tenth.", "Spin–orbit coupling is left out, which can move the gradients at and beside Bi and Te. In our tests it moved some heavy elements' by next to nothing, and Bi's in Bi₂Se₃ by over half."], "caution": "Some of these results are doubtful; see the notes after them.", "values": {"sites": {"Y1": {"Vzz_1e21_V_per_m2": 0.11, "asymmetry": 0.0}, "Y2": {"Vzz_1e21_V_per_m2": 0.5, "asymmetry": 0.24}, "Bi": {"Vzz_1e21_V_per_m2": 2.83, "asymmetry": 0.77, "Vzz_axis": "at 43° to its shortest bond (to Y)", "isotope": "209Bi", "quadrupole_coupling_size_MHz": 28.9, "highest_NQR_line_MHz": 4.58}, "As": {"Vzz_1e21_V_per_m2": 1.19, "asymmetry": 0.0, "isotope": "75As", "quadrupole_coupling_size_MHz": 8.98, "highest_NQR_line_MHz": 4.49}, "Te1": {"Vzz_1e21_V_per_m2": -2.76, "asymmetry": 0.0}, "Te2": {"Vzz_1e21_V_per_m2": 2.48, "asymmetry": 0.03}}}, "structure": {"cell": {"a": 8.723, "c": 21.299}, "sites": [["Y", "6c", 0, 0, 0.2492], ["Y", "18h", 0.1583, 0.8417, 0.5785], ["Bi", "9d", 0.5, 0, 0.5], ["As", "3b", 0, 0, 0.5], ["Te", "3a", 0, 0, 0], ["Te", "9e", 0.5, 0, 0]], "relaxed_in": "r²SCAN+rVV10", "starting_structure": "a calculated one from the Alexandria database"}, "ground_state": {"method": "r²SCAN+rVV10", "program": "dft", "energy_above_hull_meV_per_atom": 23, "magnetic_order": "none"}, "notes_on_the_results": {"notes": ["By Löwdin's projections, Bi's p orbital along the axis of Vzz holds 1.33 electrons, and the two across it 1.32 each on average. These counts move charge from anions to cations, so they compare only between sites with like neighbours, and to about 0.03 electron. In our tests an imbalance of under 0.2 electron followed the gradient poorly.", "At Y1, Y2, As, Te1 and Te2, a coarser mesh of k-points may change the gradient by up to a quarter, or by 0.04 × 10²¹ V/m² where it is small."]}, "run_times": {"this_property": ["r²SCAN+rVV10 single point with electric field gradients, 2 runs (16 atoms, 800 eV cutoff): 76 s (432 k-points) and 1.7 min (6×6×6 k-mesh) on 16 vCPUs (Intel Xeon).", "r²SCAN+rVV10 single point (16 atoms, 8×8×8 k-mesh): 47 s on 16 vCPUs (Intel Xeon).", "Together these used 59 vCPU-minutes."]}}